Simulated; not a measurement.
{"formula": "CsRb2PdF5", "space_group": "P4/mbm", "property": "relaxed structure and formation energy", "method": {"name": "r²SCAN", "program": "dft", "known_error": "On oxides and halides in our tests, it missed measured formation enthalpies by 0.07 eV per atom and volumes by 1% on average. Its competing phases and elements may have used one too. Put on one zero, their energies agreed within 0.13 meV per atom in nine of ten, but about one magnetic run in fifty ended in another state."}, "notes": ["A learned potential took the relaxation's first steps, and DFT finished it. No distortion of lower symmetry was looked for, except any that an order of spins or orbitals brings, so the crystal may be unstable against one.", "The hull is built from a list of measured and predicted phases of these elements, in the same method. Most of those were relaxed by a learned potential and then loosely by DFT, which in a few left the potential's cell as it was.", "In our tests the cohesive energies of 22 transition metals missed by 0.4 eV per atom on average, and a compound carries its elements' errors in proportion.", "A label such as F1 counts that element's sites, in the structure's order.", "Our list of phases has no other structure of this formula, so none was compared.", "In our tests on compounds of Rh, Ir, Pd, Pt or Au with oxygen or a halogen, the gap in r²SCAN was typically 30 to 50% narrower than HSE06's, which may itself be too wide."], "structure": {"cell": {"a": 7.552, "c": 6.399}, "sites": [["Cs", "2a", 0, 0, 0], ["Rb", "4h", 0.1749, 0.6749, 0.5], ["Pd", "2d", 0, 0.5, 0], ["F", "2b", 0, 0, 0.5], ["F", "8k", 0.3697, 0.8697, 0.2163]], "relaxed_in": "r²SCAN", "before_relaxation": {"source": "a calculated one from the Materials Project", "space_group": "P4/mbm", "cell": {"a": 7.741, "c": 6.542}, "sites": [["Cs", "2a", 0, 0, 0], ["Rb", "4h", 0.1781, 0.6781, 0.5], ["Pd", "2d", 0, 0.5, 0], ["F", "2b", 0, 0, 0.5], ["F", "8k", 0.3714, 0.8714, 0.2159]]}}, "values": {"formation_energy_eV_per_atom": -2.505, "energy_above_hull_meV_per_atom": 0, "cohesive_energy_eV_per_atom": 3.69, "band_gap_eV": 2.79, "gap_is_direct": true, "least_direct_gap_eV": 2.79, "density_g_per_cm3": 4.6, "volume_Å3_per_atom": 20.27, "magnetic_order": "none", "dimensions_of_bonding": 3, "is_polar": false, "nearest_neighbours_Å": {"Pd–F": 1.96, "Rb–F": 2.76, "Cs–F": 3.2}, "neighbours": {"Cs": "10 F (2 at 3.20 and 8 at 3.27 Å)", "Rb": "8 F (2 at 2.76, 2 at 2.79 and 4 at 2.95 Å)", "Pd": "4 F at 1.96 Å [PdF₄ square]", "F1": "4 Rb at 2.79 Å and 2 Cs at 3.20 Å", "F2": "1 Pd at 1.96 Å, 3 Rb (1 at 2.76 and 2 at 2.95 Å) and 2 Cs at 3.27 Å"}, "shortest_distances_of_other_pairs_Å": {"Rb–Pd": 3.7, "Rb–Rb": 3.74, "Cs–Pd": 3.78}, "lowest_mixture_of_other_formulas": [{"formula": "Cs2PdF4", "space_group": "P4/mmm", "share_of_atoms": 0.389, "formation_energy_eV_per_atom": -2.384, "structure_is_from": "OQMD"}, {"formula": "Rb2PdF4", "space_group": "P4/mmm", "share_of_atoms": 0.389, "formation_energy_eV_per_atom": -2.378, "structure_is_from": "OQMD"}, {"formula": "RbF", "space_group": "Fm-3m", "share_of_atoms": 0.222, "formation_energy_eV_per_atom": -2.87, "structure_is_from": "the Materials Project"}], "energy_above_that_mixture_meV_per_atom": -15}, "notes_on_the_results": {"notes": ["The formation energy is relative to bcc Cs, bcc Rb, fcc Pd (ferromagnetic in r²SCAN, unlike the real metal; the moments lower it by about 10 meV per atom) and F₂ molecules.", "The relaxed crystal is itself among the listed phases, one from the Materials Project, and the Materials Project or the COD lists a sample in its space group.", "No moments survive from a start with parallel spins.", "The band gap is direct, at a point near k = (0.3, 0.3, 0.5). The valence bands are as high at A, to within 0.01 eV. The conduction bands are as low at R, to within 0.01 eV. Here k is in the reciprocal axes of the conventional cell."]}, "run_times": {"relaxation_and_ground_state": ["r²SCAN single point, 2 runs (18 atoms): 16 s (108 k-points) and 21 s (36 k-points, spin-polarised) on 4 vCPUs (AMD EPYC).", "r²SCAN relaxation (18 atoms, 36 k-points, 5 steps): 22 s on 4 vCPUs (AMD EPYC).", "r²SCAN single point with band energies (18 atoms, 36 k-points, bands at 37 k-points): 9 s on 16 vCPUs (AMD EPYC).", "r²SCAN single point with band energies (18 atoms, 36 k-points, bands at 20 k-points): 12 s on 4 vCPUs (AMD EPYC).", "Together these used 7.1 vCPU-minutes."]}}